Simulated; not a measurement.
{"conductor": "RuAl (CsCl type)", "boundary": "Σ5 (210)[001] symmetric tilt boundary", "disorientation_deg": 36.9, "guest": "P in place of Ru", "series": ["The resistance that guests add to the Σ5 (210)[001] symmetric tilt boundary of RuAl (CsCl type)", "The resistance that P adds to conductors' grain boundaries"], "method": "Landauer transmission at zero bias between two semi-infinite perfect crystals, from plane-wave PAW DFT in our DFT code, in r²SCAN, PBEsol and LAK (the meta-GGA of Lebeda, Aschebrock and Kümmel), all on one structure. The junction's potential comes from a slab of 158 atoms, with about 15 Å or more of each crystal, k-points that span 38 Å or more, a Gaussian smearing of 0.1 eV and no search for lower electronic states. Each crystal's potential comes from a bulk run of its own. The plane waves fade out smoothly around 450 eV in r²SCAN, 360 eV in PBEsol and 570 eV in LAK. The conductance per area, G, is averaged over the electrons' energies at 300 K, with the atoms at rest, and is summed over 630 inequivalent k-points in r²SCAN, which the program refined. With G₁ and G₂ the perfect crystals' ballistic conductances, the specific resistance is 1/G − (1/G₁ + 1/G₂)/2, a formula that takes the arriving electrons' directions to be randomised. 1 fΩ m² is 10⁻¹⁵ Ω m². Those sizes and methods are of the cell with 2.51 guests per nm². The clean boundary has the same cutoffs, in its own repeat.", "structure_found_by": "The clean boundary is flat, ordered and at 0 K. 1,671 trials on interatomic potentials, ranked by the learned potential PET-MAD, proposed its forms, at the crystal's own composition. r²SCAN relaxed the best in a periodic bicrystal, whose boundaries are about 12 Å apart, and this is the lowest that ended soundly, or the simplest that ties with it. It was then set between two perfect crystals at r²SCAN's lattice, which were held at the offset of that bicrystal's grains, and r²SCAN relaxed the 24 Å between them again, in a slab with about 7 Å or more of each. At 0.84 guests per nm², a learned potential proposed the guest's sites, r²SCAN relaxed 4 of them, and the lowest sound one was taken. Each denser cell starts from that site in a smaller repeat, with no new search, so it needn't be the lowest form at its coverage, and whether it would form wasn't calculated. Every cell was relaxed as a bicrystal with guests at one of its two boundaries, whose grains could part and slide, and then between perfect crystals as the clean one was. The guests are an ordered array, and not a random one. The dilute guest had no moment over 0.1 μB, so no cell has spin.", "tests": "On 15 ordered grain boundaries in 11 conductors, 25 Å of each crystal in the slab changed the resistance by at most 0.5%. Relaxing a region about 10 Å thicker around each of those boundaries changed its resistance by at most 2%. As a second code, SIESTA with TBtrans repeated 200 of our smaller ordered boundaries in PBEsol, on the same structures and by the same formula. Of those, 95 had a guest, and 183 were drawn at random. It gave no result on 2 more. Our DFT code's whole resistance differed from SIESTA's by a median 1.3%, and by at most 20%. In seven null tests, in which the guest was the host's own atom in a shaken supercell, the resistance came within 1.5% of the clean boundary's, and our margin for a real change is twice that. Without the refined run, what the guests add in the main method moved by a median 0.2% of the clean boundary's resistance, and by at most 3%, in 51 cells of 19 cases. A null test at copper's coherent twin was then 3.6% off, so without that run the margin is 7% at a boundary that reflects under a tenth.", "lab_check": "We found no usable measurement of what a known amount of an impurity adds to a boundary's resistance. On elemental metals' clean boundaries this method missed its lab check, as in earlier studies, since real polycrystals resisted up to several times as much.", "the_dilute_site": {"about": "In r²SCAN, PBEsol and RPBE, on r²SCAN's structures, scaled to each method's lattice, at a fixed length and at 0 K. A negative energy favours the boundary over the guest's lowest such site in the bulk. That form was also relaxed in a larger cell, of 432 sites, and these energies count from there. In 20 tests, twice the area moved such an energy by about 0.04 eV on average (3 to 6% of the mean size), and by 0.2 eV at most. The lab check above isn't of these energies.", "sort": "in place of Ru", "distance_from_the_boundary's_plane_A": 1.06}, "by_coverage": [{"guests_per_nm2": 0.84, "guests'_spacing_along_their_rows_and_between_those_A": [8.9, 13.3], "doubts": ["Some of these results are doubtful; see the notes after them."], "results": {"r²SCAN": {"specific_resistance_fOhm_m2": 2.68, "conductance_per_fOhm_m2": 0.2915, "perfect_crystal's_ballistic_conductance_per_fOhm_m2": 1.34, "percent_of_channels_reflected": 78.2, "program's_estimate_of_the_k_sum's_error_in_the_conductance_percent": 0.7}, "PBEsol": {"specific_resistance_fOhm_m2": 2.44, "conductance_per_fOhm_m2": 0.314, "perfect_crystal's_ballistic_conductance_per_fOhm_m2": 1.34, "percent_of_channels_reflected": 76.5, "program's_estimate_of_the_k_sum's_error_in_the_conductance_percent": 0.9}, "LAK": {"specific_resistance_fOhm_m2": 2.99, "conductance_per_fOhm_m2": 0.267, "perfect_crystal's_ballistic_conductance_per_fOhm_m2": 1.33, "percent_of_channels_reflected": 79.9, "program's_estimate_of_the_k_sum's_error_in_the_conductance_percent": 0.8}}, "clean_boundary's_specific_resistance_fOhm_m2": {"r²SCAN": 1.81, "PBEsol": 1.7, "LAK": 1.95}, "added_resistance_fOhm_m2": {"r²SCAN": 0.88, "PBEsol": 0.74, "LAK": 1.04}, "added_as_percent_of_the_clean": {"r²SCAN": 48, "PBEsol": 43, "LAK": 54}, "agreement": "All 3 methods with a value have it raise the resistance, by 43% to 54%.", "in_r²SCAN": {"guest's_neighbours_within_1.25_times_its_shortest_bonds_A": {"Ru": [2.29, 2.29, 2.53, 2.53, 2.54, 2.54], "Al": [2.58, 2.78]}, "widening_over_the_clean_boundary_A": -0.02, "grains'_slide_from_the_start_A": 0.11, "largest_change_in_a_distance_under_3.5_A_from_the_start_A": 0.14, "guest's_Bader_charge_e": "left out, as the program doubted its basins"}, "notes_on_the_results": {"doubts": ["In r²SCAN and PBEsol and LAK this cell or the clean one lacks the second, refined self-consistent run, so their difference is less sure.", "In the transmission's longer slab r²SCAN leaves a force of 0.16 eV/Å on a relaxed atom."]}}, {"guests_per_nm2": 2.51, "guests'_spacing_along_their_rows_and_between_those_A": [3.0, 13.4], "doubts": ["Some of these results are doubtful; see the notes after them."], "results": {"r²SCAN": {"specific_resistance_fOhm_m2": 2.64, "conductance_per_fOhm_m2": 0.2952, "perfect_crystal's_ballistic_conductance_per_fOhm_m2": 1.34, "percent_of_channels_reflected": 77.9, "program's_estimate_of_the_k_sum's_error_in_the_conductance_percent": 0.8}, "PBEsol": {"specific_resistance_fOhm_m2": 2.51, "conductance_per_fOhm_m2": 0.3075, "perfect_crystal's_ballistic_conductance_per_fOhm_m2": 1.34, "percent_of_channels_reflected": 77.1, "program's_estimate_of_the_k_sum's_error_in_the_conductance_percent": 0.8}, "LAK": {"specific_resistance_fOhm_m2": 2.84, "conductance_per_fOhm_m2": 0.278, "perfect_crystal's_ballistic_conductance_per_fOhm_m2": 1.33, "percent_of_channels_reflected": 79.1, "program's_estimate_of_the_k_sum's_error_in_the_conductance_percent": 0.8}}, "clean_boundary's_specific_resistance_fOhm_m2": {"r²SCAN": 1.81, "PBEsol": 1.7, "LAK": 1.95}, "added_resistance_fOhm_m2": {"r²SCAN": 0.83, "PBEsol": 0.81, "LAK": 0.9}, "added_as_percent_of_the_clean": {"r²SCAN": 46, "PBEsol": 47, "LAK": 46}, "agreement": "All 3 methods with a value have it raise the resistance, by 46% to 47%.", "in_r²SCAN": {"guest's_neighbours_within_1.25_times_its_shortest_bonds_A": {"Ru": [2.3, 2.3, 2.3, 2.3, 2.36, 2.36], "Al": [2.73, 2.74]}, "widening_over_the_clean_boundary_A": -0.03, "grains'_slide_from_the_start_A": 1.68, "largest_change_in_a_distance_under_3.5_A_from_the_start_A": 1.33, "guest's_Bader_charge_e": "left out, as the program doubted its basins"}, "notes_on_the_results": {"doubts": ["From its start at the searched site the grains slid by 1.7 Å, and neighbours' distances changed by up to 1.3 Å. So the boundary has changed its form, and the added resistance includes that.", "In r²SCAN and PBEsol and LAK this cell or the clean one lacks the second, refined self-consistent run, so their difference is less sure.", "In the transmission's longer slab r²SCAN leaves a force of 0.16 eV/Å on a relaxed atom."]}}], "the_boundary": {"about": "In r²SCAN, for the clean boundary in the periodic bicrystal. A bond joins unlike atoms within 3.23 Å. An atom is disturbed if its neighbours lie, as a root mean square, over a tenth of the shortest bond from their places in either grain.", "lattice_constants_A": [2.983, 2.983, 2.983], "energy_J_m2": 1.198, "excess_volume_A3_per_A2": 0.22, "repeat's_area_A2": 39.8, "the_boundary's_plane_is": "no mirror or glide plane", "disturbed_atoms_per_nm2": 40.2, "net_bonds_missing_per_nm2": 15.1, "shortest_distances_A": {"bicrystal": {"Al–Al": 2.62, "Al–Ru": 2.42, "Ru–Ru": 2.56}, "bulk": {"Al–Al": 2.98, "Al–Ru": 2.58, "Ru–Ru": 2.98}}}, "structure_at_2.51_guests_per_nm2": {"guest's_place_among_the_atoms_between_counted_from_0": 31, "repeat_in_the_plane_A": [[2.983, 0.0, 0.0], [0.0, 13.3405, 0.0]], "lower_crystal": {"fills_the_heights_below_A": -0.277, "vectors_A": [[2.983, 0.0, 0.0], [0.0, 6.6703, 0.0], [0.0, -2.6681, 1.3341]], "atoms_A": [["Ru", 0.001, 6.495, 6.059], ["Al", 1.492, 5.828, 8.061]]}, "atoms_between_A": [["Al", 1.492, 8.495, 0.057], ["Al", 1.492, 1.824, 0.061], ["Ru", 0.001, 3.823, 0.722], ["Ru", 0.001, 10.495, 0.721], ["Al", 1.492, 5.828, 1.387], ["Al", 1.492, 12.501, 1.385], ["Ru", 0.001, 1.159, 2.066], ["Ru", 0.001, 7.83, 2.06], ["Al", 1.492, 3.168, 2.728], ["Al", 1.492, 9.836, 2.725], ["Ru", 0.001, 11.846, 3.385], ["Ru", 0.001, 5.178, 3.388], ["Al", 1.492, 0.498, 4.087], ["Al", 1.492, 7.173, 4.075], ["Ru", 0.001, 9.178, 4.726], ["Ru", 0.001, 2.509, 4.727], ["Al", 1.492, 11.175, 5.38], ["Al", 1.492, 4.516, 5.377], ["Ru", 0.001, 6.514, 6.09], ["Ru", 0.001, 13.147, 6.088], ["Al", 1.492, 1.807, 6.697], ["Al", 1.492, 8.475, 6.706], ["Ru", 0.001, 10.462, 7.395], ["Ru", 0.001, 3.832, 7.393], ["Al", 1.492, 5.764, 7.998], ["Al", 1.492, 12.417, 8.087], ["Ru", 0.001, 1.101, 8.733], ["Ru", 0.001, 7.696, 8.933], ["Al", 1.492, 3.136, 9.192], ["Al", 1.492, 9.856, 9.208], ["Ru", 0.001, 11.608, 10.479], ["P", 1.492, 6.893, 10.487], ["Al", 1.492, 0.325, 10.488], ["Ru", 0.001, 5.064, 10.476], ["Al", 1.492, 9.874, 11.772], ["Al", 1.493, 3.159, 11.787], ["Ru", 0.001, 7.708, 12.036], ["Ru", 0.001, 1.12, 12.236], ["Al", 1.493, 12.44, 12.897], ["Al", 1.493, 5.787, 12.989], ["Ru", 0.001, 10.481, 13.583], ["Ru", 0.001, 3.853, 13.586], ["Al", 1.493, 8.493, 14.269], ["Al", 1.493, 1.823, 14.276], ["Ru", 0.001, 6.535, 14.894], ["Ru", 0.001, 13.166, 14.892], ["Al", 1.492, 4.536, 15.602], ["Al", 1.492, 11.195, 15.6], ["Ru", 0.001, 9.196, 16.251], ["Ru", 0.001, 2.527, 16.248], ["Al", 1.492, 7.196, 16.909], ["Al", 1.493, 0.521, 16.894], ["Ru", 0.001, 5.201, 17.586], ["Ru", 0.001, 11.869, 17.59], ["Al", 1.493, 3.192, 18.243], ["Al", 1.493, 9.86, 18.248], ["Ru", 0.001, 7.86, 18.921], ["Ru", 0.001, 1.189, 18.911], ["Al", 1.493, 5.854, 19.587], ["Al", 1.493, 12.528, 19.59], ["Ru", 0.001, 10.524, 20.253], ["Ru", 0.001, 3.851, 20.251], ["Al", 1.493, 8.523, 20.926], ["Al", 1.493, 1.851, 20.92], ["Ru", 0.001, 13.189, 21.587], ["Ru", 0.001, 6.518, 21.587], ["Al", 1.493, 11.184, 22.254], ["Al", 1.493, 4.513, 22.252], ["Ru", 0.001, 2.511, 22.932], ["Ru", 0.001, 9.182, 22.934]], "upper_crystal": {"fills_the_heights_above_A": 23.254, "vectors_A": [[-2.983, 0.0, 0.0], [0.0, -6.6703, 0.0], [0.0, 2.6681, 1.3341]], "atoms_A": [["Ru", 0.001, 5.187, 17.584], ["Al", -1.491, 5.854, 19.585]]}}, "run_times": ["r²SCAN relaxation between two leads, in our DFT code (110 atoms): 31 s on one H200.", "r²SCAN relaxation of a bicrystal and its third vector, in our DFT code, 2 runs (204 atoms): 55 to 353 s each on 32 vCPUs (AMD EPYC).", "r²SCAN relaxation between two leads, in our DFT code, 2 runs (110 to 330 atoms): 255 to 2,369 s each on 32 vCPUs (Intel Xeon).", "r²SCAN transmission in our DFT code (474 atoms): 526 s on one H100.", "PBEsol transmission in our DFT code (474 atoms): 350 s on one H100.", "LAK transmission in our DFT code (474 atoms): 1,171 s on one H100.", "r²SCAN transmission in our DFT code, 2 runs (158 atoms): 1,518 to 2,567 s each on 32 vCPUs (Intel Xeon).", "PBEsol transmission in our DFT code, 2 runs (158 atoms): 1,074 to 1,254 s each on 32 vCPUs (AMD EPYC, AMD EPYC 9755).", "LAK transmission in our DFT code, 2 runs (158 atoms): 971 to 5,234 s each on 32 vCPUs (AMD EPYC, Intel Xeon).", "r²SCAN relaxation of a bicrystal and its third vector, in our DFT code, 2 runs (68 atoms): 99 to 726 s each on 16 vCPUs (Intel Xeon, Intel Xeon Platinum 8488C)."]}